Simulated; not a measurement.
{"formula": "Ga2I3", "space_group": "P2_1/c", "property": "band gap under pressure", "method": {"name": "r²SCAN+rVV10, from cells of slightly less and more volume with the shape and atoms relaxed, at 0 K", "program": "dft", "known_error": "In our tests of r²SCAN on nine mostly stiff crystals without moments, the gap's dE/d ln V was on average 1.0 eV from the measured one and its dE/dP 7 meV per GPa, though a soft crystal's error per GPa can be many times that."}, "notes": ["The slopes leave out spin–orbit coupling, which can change them.", "The remaining notes are on the crystal's structure and ground state.", "The gap of a halide in r²SCAN+rVV10 is typically 25 to 35% too narrow, by our tests."], "values": {"gap_slope_with_pressure_meV_per_GPa": -124, "gap_slope_with_log_volume_eV": 1.54, "least_direct_gap_slope_with_log_volume_eV": 1.9, "hydrostatic_bulk_modulus_GPa": 12.5}, "structure": {"cell": {"a": 7.605, "b": 8.495, "c": 13.577, "beta": 123.12}, "sites": [["Ga", "4e", 0.1254, 0.0987, 0.0593], ["Ga", "4e", 0.2511, 0.6277, 0.2939], ["I", "4e", 0.0604, 0.6629, 0.9146], ["I", "4e", 0.3134, 0.2026, 0.9575], ["I", "4e", 0.4145, 0.5132, 0.7639]], "relaxed_in": "r²SCAN+rVV10", "starting_structure": "a measured one from the Crystallography Open Database"}, "ground_state": {"method": "r²SCAN+rVV10", "program": "dft", "energy_above_hull_meV_per_atom": 9, "band_gap_eV": 2.52, "band_gap_with_spin_orbit_eV": 2.45, "magnetic_order": "none"}, "notes_on_the_results": {"notes": ["With 2% less and more volume (steps of 0.02 in ln V), and the shape and atoms relaxed, the pressure changes by +0.27 and −0.23 GPa, which is a bulk modulus of 12.5 GPa. Each 1% of volume changes a by 0.33%, b by 0.25% and c by 0.38%, and the angles too.", "The r²SCAN+rVV10 gap changes by −31 meV when squeezed and by +31 meV when stretched, so dE/d ln V is 1.54 eV and dE/dP is −123.9 meV per GPa.", "The least direct gap changes by −38 meV when squeezed and by +38 meV when stretched, so its dE/d ln V is 1.90 eV and its dE/dP is −152.2 meV per GPa."]}, "run_times": {"this_property": ["r²SCAN+rVV10 relaxation in a fixed cell, 9 runs (20 atoms, 60 k-points): from 20 s (3 steps) to 96 s (6 steps) on 16 vCPUs, summing to 7.9 min.", "r²SCAN+rVV10 single point with band energies, 3 runs (20 atoms): from 15 s (12 k-points, bands at 24 k-points) to 35 s (18 k-points, bands at 23 k-points) on 16 vCPUs (Intel Xeon), summing to 67 s.", "Together these used 2.4 vCPU-hours."]}}